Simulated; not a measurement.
{"formula": "SeI2Cl6", "space_group": "C2/c", "property": "electric field gradients and quadrupole couplings", "method": {"name": "r²SCAN+rVV10", "program": "dft", "known_error": "In our tests on 74 crystals, 83 quadrupole couplings of various elements lay typically 10% from the measured ones, and within 25% four times in five, though small ones can be far off."}, "notes": ["The gradients are for atoms at rest. Vzz is the tensor's principal value of largest size. A coupling is the size of eQVzz/h, for the isotope's tabulated quadrupole moment Q (Stone, IAEA, INDC(NDS)-0833, 2021). A site's number counts its element's sites in the structure's order.", "Spin–orbit coupling is left out, which can move the gradients at and beside I. In our tests it moved some heavy elements' by next to nothing, and Bi's in Bi₂Se₃ by over half.", "The remaining notes are on the crystal's structure and ground state.", "The gap of a halide in r²SCAN+rVV10 is typically 25 to 35% too narrow, by our tests.", "With spin–orbit coupling a gap in r²SCAN+rVV10 is usually too narrow, so it needn't be nearer the real one than the gap without."], "values": {"sites": {"Se": {"Vzz_1e21_V_per_m2": -12.5, "asymmetry": 0.76}, "I": {"Vzz_1e21_V_per_m2": 188, "asymmetry": 0.05, "isotope": "127I", "quadrupole_coupling_size_MHz": 3119, "highest_NQR_line_MHz": 935}, "Cl1": {"Vzz_1e21_V_per_m2": 38.7, "asymmetry": 0.05, "Vzz_axis": "towards a neighbouring Se", "isotope": "35Cl", "quadrupole_coupling_size_MHz": 76.5, "highest_NQR_line_MHz": 38.3}, "Cl2": {"Vzz_1e21_V_per_m2": 21.3, "asymmetry": 0.22, "Vzz_axis": "towards a neighbouring Se", "isotope": "35Cl", "quadrupole_coupling_size_MHz": 42.1, "highest_NQR_line_MHz": 21.2}, "Cl3": {"Vzz_1e21_V_per_m2": -22.1, "asymmetry": 0.55, "Vzz_axis": "at 90° to its shortest bond (to I)", "isotope": "35Cl", "quadrupole_coupling_size_MHz": 43.6, "highest_NQR_line_MHz": 22.9}}}, "structure": {"cell": {"a": 14.322, "b": 11.234, "c": 7.798, "beta": 114.7}, "sites": [["Se", "4e", 0, 0.0886, 0.25], ["I", "8f", 0.1461, 0.4999, 0.0199], ["Cl", "8f", 0.0988, 0.2166, 0.1994], ["Cl", "8f", 0.1145, 0.0796, 0.58], ["Cl", "8f", 0.1449, 0.3518, 0.7771]], "relaxed_in": "r²SCAN+rVV10", "starting_structure": "a calculated one from the Alexandria database"}, "ground_state": {"method": "r²SCAN+rVV10", "program": "dft", "energy_above_hull_meV_per_atom": 63, "magnetic_order": "none"}, "notes_on_the_results": {"notes": ["By Löwdin's projections, Cl1's p orbital along the axis of Vzz holds 1.28 electrons, and the two across it 1.94 each on average; Cl2's p orbital along the axis of Vzz holds 1.53 electrons, and the two across it 1.93 each on average; Cl3's p orbital along the axis of Vzz holds 1.99 electrons, and the two across it 1.61 each on average. These counts move charge from anions to cations, so they compare only between sites with like neighbours, and to about 0.03 electron. In our tests such counts followed large changes of a gradient, but not always those of about 10%."]}, "run_times": {"this_property": ["r²SCAN+rVV10 single point with electric field gradients (18 atoms, 75 k-points): 15 s on 16 vCPUs (Intel Xeon).", "r²SCAN+rVV10 single point (18 atoms, 75 k-points): 25 s on 16 vCPUs (Intel Xeon).", "Together these used 11 vCPU-minutes."]}}